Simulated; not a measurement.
{"formula": "ZrTiAs2", "space_group": "P-6m2", "property": "orbital make-up of the electronic states", "method": {"name": "r²SCAN, with Löwdin's projections of the states", "program": "our DFT code", "known_error": "In our tests on 61 crystals, our DFT code and VASP agreed within 0.05 eV on a centre and 1 point on a share nine times in ten, but another choice of orbitals often changes a share by 10 to 60% of itself, and typically moves a centre by 0.1 eV, or by 0.3 for an early metal's d and 0.7 for a metal's p."}, "notes": ["Our DFT code projects the states on free atoms' orbitals, made orthogonal by Löwdin's method, and our own script averages over energy, so counts and shares are approximate.", "A shell's centre is the mean energy of the middle 80% of its filled states, over all its element's atoms, and its marks are the means around their 10% and 90% points. Its count includes its share of the bonds, so a formally empty shell has one too.", "Energies are from the Fermi level, and states are counted down to −17 eV. A shell may have gaps between its marks, so its centre is a mean and needn't be a level. Weight in a distant band can pull a mark far out, and the centre too.", "Densities of states are of both spins, and are converged to about 5%, except beside narrow peaks and in dips. Those at the Fermi level are averaged over about 0.1 eV, so beside a steep edge they take in its tail.", "The rest of the states lies in shells that aren't named, such as most elements' outer s, or in no orbital, as between the atoms. Most metals' empty p shells aren't projected on, so their neighbours' counts and shares take in part of that weight."], "structure": {"cell": {"a": 3.741, "c": 12.456}, "sites": [["Zr", "2g", 0, 0, 0.3605], ["Ti", "2h", "1/3", "2/3", 0.1264], ["As", "1a", 0, 0, 0], ["As", "1d", "1/3", "2/3", 0.5], ["As", "2i", "2/3", "1/3", 0.2338]], "relaxed_in": "r²SCAN", "starting_structure": "a calculated one from the Open Quantum Materials Database"}, "values": {"filled_shells": {"Zr 4d": {"electrons_per_atom": 3.1, "centre_eV": -3.04, "lower_mark_eV": null, "upper_mark_eV": -0.5}, "Ti 3d": {"electrons_per_atom": 2.9, "centre_eV": -2.5, "lower_mark_eV": -6.3, "upper_mark_eV": -0.4}, "As 4s": {"electrons_per_atom": 1.5, "centre_eV": -11.69, "lower_mark_eV": -12.5, "upper_mark_eV": -10.2}, "As 4p": {"electrons_per_atom": 3.8, "centre_eV": -3.76, "lower_mark_eV": -5.5, "upper_mark_eV": -2.2}}, "states_at_the_fermi_level_per_eV_per_atom": 0.41, "mean_states_per_eV_per_atom_in_ranges_from_the_fermi_level": {"−1.5 to 0 eV": 0.35, "−0.3 to 0 eV": 0.36, "0 to 0.3 eV": 0.43, "0 to 1.5 eV": 1.01}, "shares_at_the_fermi_level_percent": {"Ti 3d": 56, "Zr 4d": 35, "As 4p": 5, "the rest": 4}, "states_at_the_fermi_level_per_eV_per_atom_of_its_element": {"Zr 4d": 0.57, "Ti 3d": 0.93, "As 4s": 0.003, "As 4p": 0.043}}, "ground_state": {"method": "r²SCAN", "program": "our DFT code", "energy_above_hull_meV_per_atom": 10, "magnetic_order": "none"}, "notes_on_the_results": {"notes": ["Part of Zr 4d lies far down, among the s bands, which pull its lower mark down to −8.1 eV, so that isn't given as a value.", "Within 1.5 eV of the Fermi level the density of states, per eV and atom and averaged over about 0.1 eV, is highest (1.64) at +1.35 eV. Within 1.5 eV of the Fermi level it is lowest (0.18) at the lower end of that range."]}, "run_times": {"this_property": ["Our DFT code, r²SCAN single point with density of states (8 atoms, 363 k-points, 2,400-point k-mesh for the density of states): 1.8 min on 4 vCPUs (Intel Xeon)."]}}